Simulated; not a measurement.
{"formula": "CrPdPt4", "space_group": "Pmmm", "property": "magnetic ground state among collinear orders", "method": {"name": "r²SCAN", "program": "dft", "known_error": "On metals of V to Ni other than oxides and halides in our tests, it told rightly whether a magnet has a net moment or is an antiferromagnet in 82 of 96, made strong magnets' net moments 14% too large on average, and gave moments to 13 of 22 that have no magnetic order. Its competing phases and elements may have used any of our builds. Put on one zero, their energies agreed within 0.13 meV per atom in nine of ten, but about one magnetic run in fifty ended in another state."}, "notes": ["The moments are spins alone, and a site's is that within a sphere whose radius is about 0.4 of its atom's shortest bond.", "A label such as Pt1 counts that element's sites, in the structure's order.", "The values with spin–orbit coupling rest on a further run, with no atom moved and the spins started along c. All the others leave it out.", "r²SCAN puts the magnetic metals Cr, Fe and Co too low in energy beside many of their compounds, so one that has been made can seem unstable, most of all where that element is among its competing phases.", "Plain r²SCAN's moments in the antiferromagnetic metals that we tested were about right where the measured ones are large, but 1 to 2 μB too high where those are about 2 μB or less. Plain r²SCAN also gives moments, small or large, to many metals that have no magnetic order."], "caution": "Some of these results are doubtful; see the notes after them.", "structure": {"cell": {"a": 2.753, "b": 3.91, "c": 8.311}, "sites": [["Cr", "1a", 0, 0, 0], ["Pd", "1h", 0.5, 0.5, 0.5], ["Pt", "2q", 0, 0, 0.3298], ["Pt", "2t", 0.5, 0.5, 0.1607]], "relaxed_in": "r²SCAN", "starting_structure": "a calculated one from the Alexandria database"}, "values": {"magnetic_order": "antiferromagnetic", "kind_of_order_is_decided_in_this_method": true, "net_moment_μB_per_formula_unit": 0.0, "site_moments_μB": {"Cr": [3.0, -3.0], "Pt1": [0.1, -0.1]}, "with_spin_orbit": {"sizes_of_spin_moments_μB": {"Cr": 3.0}}, "without_it_on_the_same_k_points": {"sizes_of_spin_moments_μB": {"Cr": 3.0}}, "list_of_orders": [{"order": "the ground state's order (spins opposed in all of the Cr–Cr pairs at 2.78 Å, none at 3.87 Å and none at 8.33 Å)", "energy_meV_per_magnetic_atom": -207}, {"order": "spins opposed in all of the Cr–Cr pairs at 2.78 Å, none at 3.87 Å and half at 8.33 Å", "energy_meV_per_magnetic_atom": -196}, {"order": "spins opposed in all of the Cr–Cr pairs at 2.78 Å, none at 3.87 Å and all at 8.33 Å", "energy_meV_per_magnetic_atom": -194}, {"order": "spins opposed in all of the Cr–Cr pairs at 2.78 Å, all at 3.87 Å and none at 8.33 Å", "energy_meV_per_magnetic_atom": -164}, {"order": "parallel spins", "energy_meV_per_magnetic_atom": 0}]}, "ground_state": {"method": "r²SCAN", "program": "dft", "energy_above_hull_meV_per_atom": 46}, "notes_on_the_results": {"notes": ["By their coarse meshes of k-points, the list's energies can be several meV off.", "Spins are opposed in all of the Cr–Cr pairs at 2.75 Å and in none at 3.91 Å. The spins form alternating (100) layers, 2.8 Å apart.", "This is the lowest state found from 12 collinear starts. The list's distances and energies, per Cr, are from rougher runs with fewer k-points, on the structure relaxed from parallel spins. With the two compared states relaxed and with the full k-points, this state lies 222 meV per Cr below parallel spins. The list leaves out further states, from −133 up."]}}